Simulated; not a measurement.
{"formula": "Cs4ZnP2", "space_group": "R-3m", "property": "relaxed structure and formation energy", "method": {"name": "r²SCAN+rVV10", "program": "dft"}, "notes": ["A learned potential took the relaxation's first steps, and DFT finished it. No distortion of lower symmetry was looked for, except any that an order of spins or orbitals brings, so the crystal may be unstable against one.", "The hull is built from a list of measured and predicted phases of these elements, in the same method. Most of those were relaxed by a learned potential and then loosely by DFT, which in a few left the potential's cell as it was.", "A label such as Cs1 counts that element's sites, in the structure's order.", "The formation energy is relative to bcc Cs, hcp Zn and black P (measured enthalpies usually start from red P or else from white P, which lies higher).", "Our list of phases has no other structure of this formula, so none was compared.", "The gap in r²SCAN+rVV10 is typically 20 to 30% too narrow, by our tests."], "structure": {"cell": {"a": 6.1, "c": 27.211}, "sites": [["Cs", "6c", 0, 0, 0.209], ["Cs", "6c", 0, 0, 0.375], ["Zn", "3a", 0, 0, 0], ["P", "6c", 0, 0, 0.0805]], "relaxed_in": "r²SCAN+rVV10", "before_relaxation": {"source": "a calculated one, made by putting other elements into a structure from the Materials Project or the Crystallography Open Database and relaxing it with the learned potential PET-OMat", "space_group": "R-3m", "cell": {"a": 6.225, "c": 27.652}, "sites": [["Cs", "6c", 0, 0, 0.2085], ["Cs", "6c", 0, 0, 0.3791], ["Zn", "3a", 0, 0, 0], ["P", "6c", 0, 0, 0.0807]]}}, "values": {"formation_energy_eV_per_atom": -0.533, "energy_above_hull_meV_per_atom": 0, "cohesive_energy_eV_per_atom": 2.23, "band_gap_eV": 1.14, "gap_is_direct": false, "least_direct_gap_eV": 1.47, "density_g_per_cm3": 3.74, "volume_Å3_per_atom": 41.76, "magnetic_order": "none", "dimensions_of_bonding": 3, "is_polar": false, "nearest_neighbours_Å": {"Zn–P": 2.19, "Cs–P": 3.5}, "neighbours": {"Cs1": "4 P (1 at 3.50 and 3 at 3.72 Å) [CsP₄ tetrahedron]", "Cs2": "3 P at 3.68 Å [CsP₃, with angles of 112°]", "Zn": "2 P at 2.19 Å (180° apart)", "P": "1 Zn at 2.19 Å and 7 Cs (1 at 3.50, 3 at 3.68 and 3 at 3.72 Å) [PZnCs₇ cube]"}, "shortest_distances_of_other_pairs_Å": {"Cs–Zn": 3.7}, "lowest_mixture_of_other_formulas": [{"formula": "Cs3P", "space_group": "P6_3cm", "share_of_atoms": 0.571, "formation_energy_eV_per_atom": -0.35, "structure_is_by_analogy": true}, {"formula": "CsZnP", "space_group": "P6_3/mmc", "share_of_atoms": 0.429, "formation_energy_eV_per_atom": -0.549, "structure_is_by_analogy": true}], "energy_above_that_mixture_meV_per_atom": -97}, "notes_on_the_results": {"notes": ["The relaxed crystal is itself among the listed phases, one built by analogy with a form of K₄ZnP₂.", "No moments survive from a start with parallel spins.", "The band gap is indirect, from the zone-boundary point k = (0.5, 0, 0.5) to Γ. The least direct gap lies at Γ. Here k is in the reciprocal axes of the conventional cell."], "on_the_method": {"known_error": "On compounds with a large volume per atom in our tests, it missed measured formation enthalpies by 0.06 eV per atom and volumes by 1.7% on average. Its competing phases and elements may have used any of our builds. Put on one zero, their energies agreed within 0.13 meV per atom in nine of ten, but about one magnetic run in fifty ended in another state."}}, "run_times": {"relaxation_and_ground_state": ["r²SCAN+rVV10 single point (7 atoms, 32 k-points, spin-polarised): 10 s on 4 vCPUs (Intel Xeon).", "r²SCAN+rVV10 relaxation (7 atoms, 32 k-points, 7 steps): 12 s on 4 vCPUs (Intel Xeon).", "r²SCAN+rVV10 relaxation (7 atoms, 196 k-points, 2 steps): 8 s on 16 vCPUs (AMD EPYC).", "r²SCAN+rVV10 single point with band energies, 2 runs (7 atoms, 32 k-points): 8 s (bands at 19 k-points) and 10 s (bands at 40 k-points) on 4 vCPUs (Intel Xeon).", "Together these used 4.8 vCPU-minutes."]}}